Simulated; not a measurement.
{"formula": "Li4Fe3AlO8", "space_group": "R-3m", "property": "a calculation that gave no result", "of": {"calculation": "magnetocrystalline anisotropy", "settings": {"functional": "r2SCAN", "self-consistent": false}}, "method": {"name": "magnetocrystalline anisotropy, for the crystal as relaxed in r²SCAN+U (U = 2.5 eV on Fe)", "program": "dft"}, "notes": ["The remaining notes are on the crystal's structure and ground state.", "In our tests on oxides, the gap in r²SCAN with a U missed measured ones by 0.5 eV on average, and was about as often too wide as too narrow.", "r²SCAN+U can choose the wrong magnetic order, or give one to a crystal that really has none."], "structure": {"cell": {"a": 5.842, "c": 14.414}, "sites": [["Li", "3a", 0, 0, 0], ["Li", "9e", 0.5, 0, 0], ["Fe", "9d", 0.5, 0, 0.5], ["Al", "3b", 0, 0, 0.5], ["O", "6c", 0, 0, 0.2442], ["O", "18h", 0.1598, 0.8402, 0.5746]], "relaxed_in": "r²SCAN+U (U = 2.5 eV on Fe)", "starting_structure": "a calculated one, made by putting other elements into a structure from the Materials Project or the Crystallography Open Database and relaxing it with the learned potential PET-OMat"}, "ground_state": {"method": "r²SCAN+U", "program": "dft", "energy_above_hull_meV_per_atom": 34, "magnetic_order": "antiferromagnetic"}, "notes_on_the_results": {"notes": ["The anisotropy is not settled, since the spins' response to spin–orbit coupling comes out unstable. An unstable response may be the method's fault, or the calculated collinear order may be no minimum."]}, "run_times": {"this_calculation": ["r²SCAN single point with force-theorem magnetic anisotropy, stopped by an error, 3 runs (32 atoms, 32 k-points, spin-polarised): 33 to 58 s each on 16 vCPUs (Intel Xeon), summing to 2.2 min."]}}